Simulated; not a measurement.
{"formula": "Al2W3O12", "space_group": "Pbcn", "property": "relaxed structure and formation energy", "method": {"name": "r²SCAN", "program": "dft", "known_error": "On oxides and halides in our tests, it missed measured formation enthalpies by 0.07 eV per atom and volumes by 1% on average. Its competing phases and elements may have used one too. Put on one zero, their energies agreed within 0.13 meV per atom in nine of ten, but about one magnetic run in fifty ended in another state."}, "notes": ["A learned potential took the relaxation's first steps, and DFT finished it. No distortion of lower symmetry was looked for, except any that an order of spins or orbitals brings, so the crystal may be unstable against one.", "The values with spin–orbit coupling rest on a further run, with no atom moved. All the others leave it out.", "The hull is built from a list of measured and predicted phases of these elements, in the same method. Most of those were relaxed by a learned potential and then loosely by DFT, which in a few left the potential's cell as it was.", "In our tests the cohesive energies of 22 transition metals missed by 0.4 eV per atom on average, and a compound carries its elements' errors in proportion.", "A label such as W1 counts that element's sites, in the structure's order.", "The formation energy is relative to fcc Al, bcc W and O₂ molecules.", "Our list of phases has no other structure of this formula, so none was compared.", "In a wide-gap oxide of Ti, V, Nb, Ta, Mo or W, the gap in r²SCAN is typically 0 to 15% below the measured edge of absorption, by our tests."], "values": {"formation_energy_eV_per_atom": -2.594, "energy_above_hull_meV_per_atom": 12, "cohesive_energy_eV_per_atom": 6.43, "band_gap_eV": 5.02, "gap_is_direct": false, "least_direct_gap_eV": 5.08, "density_g_per_cm3": 5.06, "volume_Å3_per_atom": 15.41, "magnetic_order": "none", "formation_energy_with_spin_orbit_eV_per_atom": -2.585, "band_gap_with_spin_orbit_eV": 4.98, "least_direct_gap_with_spin_orbit_eV": 5.02, "dimensions_of_bonding": 3, "is_polar": false, "nearest_neighbours_Å": {"W–O": 1.77, "Al–O": 1.86}, "neighbours": {"Al": "6 O at 1.86 to 1.91 Å [AlO₆ octahedron]", "W1 and W2": "4 O at 1.77 Å [WO₄ tetrahedron]", "O1, O2, O3, O4, O5 and O6": "1 W at 1.77 Å and 1 Al at 1.86 to 1.91 Å (W–O–Al 141 to 174°)"}, "shortest_distances_of_other_pairs_Å": {"Al–W": 3.45}, "lowest_mixture_of_other_formulas": [{"formula": "WO3", "space_group": "Pbcn", "share_of_atoms": 0.706, "formation_energy_eV_per_atom": -2.313, "structure_is_from": "the Materials Project"}, {"formula": "Al2O3", "space_group": "R-3c", "share_of_atoms": 0.294, "formation_energy_eV_per_atom": -3.308, "structure_is_from": "the Materials Project"}], "energy_above_that_mixture_meV_per_atom": 12}, "measured": ["Measured: density 5080 kg/m³, or 5.08 g/cm³.", "Measured: density 5080 kg/m³."], "structure": {"cell": {"a": 12.607, "b": 9.075, "c": 9.159}, "sites": [["Al", "8d", 0.1195, 0.2503, 0.0346], ["W", "4c", 0, 0.524, 0.25], ["W", "8d", 0.1448, 0.103, 0.3805], ["O", "8d", 0.0209, 0.1815, 0.4263], ["O", "8d", 0.0642, 0.3651, 0.8817], ["O", "8d", 0.0961, 0.4099, 0.165], ["O", "8d", 0.1394, 0.0902, 0.9076], ["O", "8d", 0.1703, 0.1369, 0.193], ["O", "8d", 0.2444, 0.1818, 0.4922]], "relaxed_in": "r²SCAN", "before_relaxation": {"source": "a calculated one from the Materials Project", "space_group": "Pbcn", "cell": {"a": 12.608, "b": 9.087, "c": 9.165}, "sites": [["Al", "8d", 0.1197, 0.2502, 0.035], ["W", "4c", 0, 0.524, 0.25], ["W", "8d", 0.1449, 0.1025, 0.3806], ["O", "8d", 0.02, 0.1808, 0.4262], ["O", "8d", 0.0644, 0.365, 0.8827], ["O", "8d", 0.0966, 0.4091, 0.1653], ["O", "8d", 0.14, 0.0914, 0.9075], ["O", "8d", 0.1708, 0.1366, 0.1924], ["O", "8d", 0.2445, 0.1818, 0.4933]]}}, "notes_on_the_results": {"notes": ["Through its 6 O, Al shares corners with 6 W. Through its 4 O, each W shares corners with 4 Al.", "The relaxed crystal is itself among the listed phases, one from the Materials Project, and the Materials Project or the COD lists a sample in its space group.", "No moments survive from a start with parallel spins.", "The band gap is indirect, from Γ to a point near k = (0, 0.42, 0). At their nearest, the two edges' k-points lie 0.29 Å⁻¹ apart. The least direct gap lies at a point near k = (0, 0.17, 0). Here k is in the reciprocal axes of the conventional cell."]}, "run_times": {"relaxation_and_ground_state": ["The learned potential PET-MAD, first guess at the structure, which DFT may not use (68 atoms): 32 s on 4 vCPUs (AMD EPYC).", "r²SCAN single point, 2 runs (68 atoms): 16 s (8 k-points, spin-polarised) and 21 s (36 k-points) on 16 vCPUs (AMD EPYC).", "r²SCAN single point (68 atoms, 8 k-points): 29 s on 4 vCPUs (AMD EPYC).", "r²SCAN relaxation (68 atoms, 8 k-points, 5 steps): 22 s on 16 vCPUs (AMD EPYC).", "r²SCAN single point with band energies, 3 runs (68 atoms, 8 k-points): from 19 s (bands at 7 k-points) to 43 s (bands at 48 k-points) on 16 vCPUs (AMD EPYC), summing to 85 s.", "r²SCAN+SOC single point with band energies (68 atoms, 8 k-points, bands at 15 k-points): 81 s on 16 vCPUs (AMD EPYC).", "Together these used 64 vCPU-minutes."]}}